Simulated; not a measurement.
{"formula": "CsLiTlBr3", "space_group": "P2_1/m", "property": "orbital make-up of the electronic states", "method": {"name": "r²SCAN+rVV10, with Löwdin's projections of the states", "program": "our DFT code", "known_error": "In our tests on 61 crystals, our DFT code and VASP agreed within 0.05 eV on a centre and 1 point on a share nine times in ten, but another choice of orbitals often changes a share by 10 to 60% of itself, and typically moves a centre by 0.1 eV, or by 0.3 for an early metal's d and 0.7 for a metal's p."}, "notes": ["Our DFT code projects the states on free atoms' orbitals, made orthogonal by Löwdin's method, and our own script averages over energy, so counts and shares are approximate.", "A shell's centre is the mean energy of the middle 80% of its filled states, over all its element's atoms, and its marks are the means around their 10% and 90% points. Its count includes its share of the bonds, so a formally empty shell has one too.", "Energies are from the valence-band top, and states are counted down to −17 eV. A shell may have gaps between its marks, so its centre is a mean and needn't be a level. Weight in a distant band can pull a mark far out, and the centre too.", "The shares of the highest filled and the lowest empty state are means over any states that are degenerate with them. Those within 0.3 eV can differ, since a flatter band nearby can outweigh that state.", "The rest of the states lies in shells that aren't named, such as most elements' outer s, or in no orbital, as between the atoms. Most metals' empty p shells aren't projected on, so their neighbours' counts and shares take in part of that weight.", "The empty d shell of Cs isn't projected on, so the other atoms' shares take in part of that weight.", "These states are calculated without spin–orbit coupling, which would split Br 4p, Cs 5p and Tl 6p.", "The remaining notes are on the crystal's structure and ground state.", "Without spin–orbit coupling, the gap in r²SCAN+rVV10 of a halide of Tl or Pb is typically about 10% too narrow.", "With spin–orbit coupling a gap in r²SCAN+rVV10 is usually too narrow, so it needn't be nearer the real one than the gap without."], "structure": {"cell": {"a": 10.081, "b": 4.481, "c": 10.356, "beta": 100.14}, "sites": [["Cs", "2e", 0.2078, 0.25, 0.166], ["Li", "2e", 0.6008, 0.25, 0.0886], ["Tl", "2e", 0.1644, 0.25, 0.6417], ["Br", "2e", 0.4964, 0.25, 0.8447], ["Br", "2e", 0.8477, 0.25, 0.1155], ["Br", "2e", 0.8504, 0.25, 0.5861]], "relaxed_in": "r²SCAN+rVV10", "starting_structure": "a calculated one from the Alexandria database"}, "values": {"filled_shells": {"Cs 5p": {"electrons_per_atom": 6.0, "centre_eV": -7.18, "lower_mark_eV": -7.3, "upper_mark_eV": -7.1}, "Tl 6s": {"electrons_per_atom": 1.9, "centre_eV": -3.27, "lower_mark_eV": -4.3, "upper_mark_eV": -0.2}, "Tl 6p": {"electrons_per_atom": 0.8, "centre_eV": null, "lower_mark_eV": null, "upper_mark_eV": -1.0}, "Br 4p": {"electrons_per_atom": 5.6, "centre_eV": -1.58, "lower_mark_eV": -2.8, "upper_mark_eV": -0.7}}, "shares_within_0.3_eV_of_the_valence_band_top_percent": {"Br 4p": 70, "Tl 6s": 26, "Tl 6p": 2, "the rest": 2}, "shares_within_0.3_eV_of_the_conduction_band_bottom_percent": {"Tl 6p": 70, "Br 4p": 4, "Tl 6s": 1, "the rest": 25}, "shares_of_the_highest_filled_state_percent": {"Br 4p": 71, "Tl 6s": 26, "Tl 6p": 1, "the rest": 2}, "shares_of_the_lowest_empty_state_percent": {"Tl 6p": 67, "Br 4p": 3, "the rest": 29}}, "ground_state": {"method": "r²SCAN+rVV10", "program": "our DFT code", "energy_above_hull_meV_per_atom": 48, "magnetic_order": "none"}, "notes_on_the_results": {"notes": ["Part of Tl 6p lies far down, among the s bands, which pull its lower mark down to −13.6 eV, and can pull its centre too, which comes out at −3.43 eV, so neither is given as a value.", "The highest energy at which Cs 5p holds most of the states is −6.97 eV, and the next band begins 2.60 eV above that."]}, "run_times": {"this_property": ["Our DFT code, r²SCAN+rVV10 single point with density of states (12 atoms, 54 k-points, 468-point k-mesh for the density of states): 21 s on 16 vCPUs (AMD EPYC)."]}}